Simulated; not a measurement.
{"fragment": "cyclo[CH(SiI2)CHCHCHCH]", "formula": "SiC5H5I2", "face": "TiSi(210)", "about": "Part of a network of reactions for the thermal atomic layer deposition of TiSi on itself. The slab was cut from the crystal at rev-vdW-DF2's lattice (a = 6.520, b = 3.632, c = 4.994 Å), and is 8.2 Å thick, with its lowest 56% of atoms held and Si outermost. In rev-vdW-DF2 it had the lowest surface energy of 38 endings of 9 low-index faces that aren't polar, each in its smallest cell, at chemical potentials midway between those of the film's equilibria with its two neighbouring solids. In rev-vdW-DF2's tests of this slab with Cl, CO and an adatom, a finer k-mesh than the energies' moved an energy of adsorption by up to 0.005 eV (0.3%), a wider cell (where the site was the same) by 0.006 eV (0.4%), and more held layers by 0.03 eV (1.6%), where the percentages are of those energies' mean size.", "method": "Plane-wave PAW DFT. rev-vdW-DF2 made the structures and vibrations, from starts that learned potentials proposed, and r²SCAN+rVV10, optB88-vdW and RPBE are single points on those structures. optB88-vdW is close kin to rev-vdW-DF2, so their agreement shows little, and RPBE has no dispersion, so it binds large fragments too weakly. A star marks what is adsorbed. Each fragment is alone in its cell on a clean face, where a film that grows is crowded and rough. Energies are electronic, with no zero-point energy unless they say so. The slab is Ti32Si32, with its lowest 36 atoms held, in a cell of 0.97 nm² by 25 Å, with a dipole correction. Its k-mesh is 2×2 shifted for structures and 3×3 shifted for energies, which are extrapolated from a Gaussian smearing of 0.2 eV. Each energy had a search for lower electronic states. rev-vdW-DF2's also tested for a magnet, and the other methods have spin only where it found one. Free molecules and solids were relaxed in rev-vdW-DF2 too, in cells and meshes of their own, and each method has one cutoff for them and the slab. Atoms count as bonded within 1.22 times the sum of their covalent radii plus 0.1 Å, and hollows of different stacking aren't told apart. Wavenumbers are with the slab held still, so by the reduced mass the stretch of a bond to one of its atoms is too low, by up to about half where that atom is much the lighter.", "search": "The learned potential PET-MAD relaxed 112 starts, which were made by docking it at random sites. It then tried 96 changes to the lowest. Another learned potential relaxed 144 more starts. DFT relaxed 5 of the proposed structures.", "known_errors": ["Against 9 binding energies of H, O and small molecules on Ru, Rh and Ir, derived from measurements, the mean absolute error was 0.33 eV (29% of the mean size) in rev-vdW-DF2, 0.49 (43%) in r²SCAN+rVV10, 0.33 (29%) in optB88-vdW and 0.29 (25%) in RPBE. In rev-vdW-DF2, all of them were too strong. RPBE's error is mostly that of NH₃ and two alkanes, which it binds too weakly or not at all. In rev-vdW-DF2, 7 differences between them of over 0.2 eV (0.61 on average) were 25% off, and 100% had the right sign. So rev-vdW-DF2 missed our pass mark (0.2 eV and 25%, with differences under 50% off and 85% right in sign). Trends between faces are barely tested. No measured case had a halogen, a precursor or a large ligand, or was on Mo or a compound.", "A random 75 early fragments were searched again, about three times as hard and from another seed. In rev-vdW-DF2 that found a state over 0.1 eV lower (3% of a mean formation energy) in 6 of them, by at most 0.8 eV. The larger ones among them had had about 50 to 65 starts on PET-MAD, where later ones have 112."], "first_starts_that_became_something_else_on_PET-MAD": {"cyclo[CH(SiI)CHCHCHCH]* + I*": 32, "[I][Si]1[CH]2[CH][CH][CH][CH]21* + I*": 4, "[CH]1[CH][CH]2[Si][CH]2[CH]1* + 2 I*": 3, "cyclo[C(SiI2)CHCHCHCH]* + H*": 2, "others": 4}, "formation_energy_eV": {"reaction": "2 HI(g) + SiH4(g) + 5 CH4(g) → cyclo[CH(SiI2)CHCHCHCH]* + 10.5 H2(g)", "rev-vdW-DF2": 1.88, "r²SCAN+rVV10": 2.74, "optB88-vdW": 1.9, "RPBE": 4.98, "range": "3.10 eV, 108% of their mean size (0.86 eV without RPBE)", "signs": "agree"}, "in_rev-vdW-DF2": {"bonded": "I to 1 Ti (×2); Si to 1 Si and 1 Ti; C to 1 Si; C to 2 Ti; C to 1 Ti (×2)", "bonds_to_the_slab_Å": {"I1–Ti(s)": [2.94], "Si2–Ti(s)": [2.46], "Si2–Si(s)": [2.73], "I3–Ti(s)": [2.98], "C6–Si(s)": [1.98], "C8–Ti(s)": [2.43, 2.61], "C10–Ti(s)": [2.37], "C12–Ti(s)": [2.58]}, "own_bonds_Å": {"I1–Si2": 2.84, "Si2–I3": 2.71, "Si2–C4": 1.94, "C4–C6": 1.55, "C6–C8": 1.51, "C8–C10": 1.43, "C4–C12": 1.51, "C10–C12": 1.39}, "bader_charge_e": -1.57, "bader_charges_e": {"I1": -0.47, "Si2": 0.86, "I3": -0.47, "C4": -0.58, "C6": -0.54, "C8": -0.31, "C10": -0.13, "C12": -0.15}, "work_function_eV": {"clean": 4.59, "with_it": 4.48}, "d_band_centre_of_the_bonded_atoms_when_clean_eV": 1.04, "largest_move_of_a_slab_atom_Å": 0.21, "poses_and_their_eV_above_it_on_the_structures_mesh": [["I to 1 Ti (×2); Si to 1 Si and 1 Ti; C to 1 Si; C to 2 Ti; C to 1 Ti (×2)", 0.0], ["I to 1 Ti (×2); Si to 1 Ti; C to 1 Ti", 0.01]], "structure_Å": "I1 0.00 0.00 2.52; Si2 -2.47 -1.02 1.56; I3 -4.75 -0.05 2.65; C4 -2.19 -2.68 2.51; H5 -2.01 -2.48 3.59; C6 -0.98 -3.33 1.79; H7 -0.02 -3.21 2.31; C8 -1.37 -4.75 1.46; H9 -0.63 -5.57 1.49; C10 -2.71 -4.94 1.95; H11 -3.23 -5.89 1.97; C12 -3.27 -3.71 2.31; H13 -4.27 -3.60 2.72; Ti(s) 0.79 -0.52 -0.26; Ti(s) -2.43 -0.77 -0.89; Si(s) -0.81 -2.52 -0.01; Ti(s) -5.24 0.44 -0.25; Ti(s) -0.17 -5.27 -0.79; Ti(s) -2.98 -4.04 -0.23"}, "doubts": ["Some of these results are doubtful; see the notes after them."], "notes_on_the_results": {"doubts": ["In DFT 1 of its 5 starts didn't stay whole, and the lowest of those became cyclo[CH(SiI)CHCHCHCH]* + I*, so this minimum may be a high and short-lived one, whose energy is no guide to how strongly the face binds it."]}, "run_times": ["a search for a fragment's poses with the learned potential PET-MAD (77 atoms): 511 s on 16 vCPUs (Intel Xeon).", "relaxations with a learned potential, and not DFT (77 atoms): 22 s on one shared H100.", "rev-vdW-DF2 relaxation of a slab, 6 runs (64 to 77 atoms): 52 to 519 s each on 16 vCPUs (AMD EPYC, Intel Xeon).", "rev-vdW-DF2 single point on a slab, with a search for lower electronic states, 4 runs (64 to 77 atoms): 60 to 467 s each on 16 vCPUs (AMD EPYC, Intel Xeon).", "r²SCAN+rVV10 single point on a slab, with a search for lower electronic states, 2 runs (64 to 77 atoms): 108 to 346 s each on 16 vCPUs (AMD EPYC, Intel Xeon).", "optB88-vdW single point on a slab, with a search for lower electronic states, 2 runs (64 to 77 atoms): 39 to 72 s each on 16 vCPUs (AMD EPYC, Intel Xeon).", "RPBE single point on a slab, with a search for lower electronic states, 2 runs (64 to 77 atoms): 32 to 33 s each on 16 vCPUs (AMD EPYC, Intel Xeon).", "rev-vdW-DF2 force constants of an adsorbate by finite differences in the DFT code, 3 runs (77 atoms): 470 to 917 s each on 16 vCPUs (Intel Xeon)."]}